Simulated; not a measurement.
{"formula": "Mg3TaPt12", "space_group": "P4/mmm", "property": "relaxed structure and formation energy", "method": {"name": "r²SCAN", "program": "our DFT code", "known_error": "On alloys and other crystals with few anions or none in our tests, it missed measured formation enthalpies by 0.05 eV per atom and volumes by 1.5% on average. Its competing phases and elements may have used any of our builds. Put on one zero, their energies agreed within 0.13 meV per atom in nine of ten, but about one magnetic run in fifty ended in another state."}, "notes": ["A learned potential took the relaxation's first steps, and DFT finished it. No distortion of lower symmetry was looked for, except any that an order of spins or orbitals brings, so the crystal may be unstable against one.", "The values with spin–orbit coupling rest on a further run, with no atom moved. All the others leave it out. In our tests on six compounds, our DFT code and VASP differed by 0.01 eV per atom on average in the coupling's effect on the formation energy.", "The hull is built from a list of measured and predicted phases of these elements, in the same method. Most of those were relaxed by a learned potential and then loosely by DFT, which in a few left the potential's cell as it was.", "In our tests the cohesive energies of 22 transition metals missed by 0.4 eV per atom on average, and a compound carries its elements' errors in proportion.", "The states at the Fermi level are averaged over about 0.1 eV.", "A label such as Mg1 counts that element's sites, in the structure's order.", "The formation energy is relative to hcp Mg, bcc Ta and fcc Pt.", "Our list of phases has no other structure of this formula, so none was compared."], "values": {"formation_energy_eV_per_atom": -0.692, "energy_above_hull_meV_per_atom": 4, "cohesive_energy_eV_per_atom": 5.77, "band_gap_eV": 0.0, "states_at_fermi_level_per_eV_per_atom": 0.72, "unenhanced_sommerfeld_coefficient_mJ_per_K2_per_mol_of_atoms": 1.69, "density_g_per_cm3": 17.64, "volume_Å3_per_atom": 15.27, "magnetic_order": "none", "formation_energy_with_spin_orbit_eV_per_atom": -0.664, "band_gap_with_spin_orbit_eV": 0.0, "states_at_fermi_level_with_spin_orbit_per_eV_per_atom": 0.72, "dimensions_of_bonding": 3, "is_polar": false, "nearest_neighbours_Å": {"Mg–Pt": 2.75, "Pt–Pt": 2.76, "Ta–Pt": 2.76}, "neighbours": {"Mg1 and Mg2": "12 Pt at 2.75 to 2.84 Å [cuboctahedron]", "Ta": "12 Pt (8 at 2.76 and 4 at 2.79 Å) [cuboctahedron]", "Pt1, Pt3 and Pt4": "8 Pt at 2.78 to 2.80 Å and 4 Mg at 2.75 to 2.79 Å [cuboctahedron]", "Pt2": "8 Pt at 2.76 Å and 4 Ta at 2.79 Å [cuboctahedron]", "Pt5": "2 Ta at 2.76 Å, 8 Pt (2 at 2.76, 4 at 2.79 and 2 at 2.80 Å) and 2 Mg at 2.84 Å [cuboctahedron]"}, "shortest_distances_of_other_pairs_Å": {"Mg–Mg": 3.88, "Ta–Ta": 3.94, "Mg–Ta": 3.98}, "lowest_mixture_of_other_formulas": [{"formula": "MgPt3", "space_group": "Pm-3m", "share_of_atoms": 0.5, "formation_energy_eV_per_atom": -0.625, "structure_is_from": "the Materials Project"}, {"formula": "MgTaPt6", "space_group": "P4/mmm", "share_of_atoms": 0.5, "formation_energy_eV_per_atom": -0.767, "structure_is_from": "Alexandria"}], "energy_above_that_mixture_meV_per_atom": 4}, "structure": {"cell": {"a": 3.942, "c": 15.721}, "sites": [["Mg", "1a", 0, 0, 0], ["Mg", "2g", 0, 0, 0.2467], ["Ta", "1b", 0, 0, 0.5], ["Pt", "1c", 0.5, 0.5, 0], ["Pt", "1d", 0.5, 0.5, 0.5], ["Pt", "2h", 0.5, 0.5, 0.2501], ["Pt", "4i", 0, 0.5, 0.1244], ["Pt", "4i", 0, 0.5, 0.3769]], "relaxed_in": "r²SCAN", "before_relaxation": {"source": "a calculated one from the Alexandria database", "space_group": "P4/mmm", "cell": {"a": 3.972, "c": 15.856}, "sites": [["Mg", "1a", 0, 0, 0], ["Mg", "2g", 0, 0, 0.247], ["Ta", "1b", 0, 0, 0.5], ["Pt", "1c", 0.5, 0.5, 0], ["Pt", "1d", 0.5, 0.5, 0.5], ["Pt", "2h", 0.5, 0.5, 0.25], ["Pt", "4i", 0, 0.5, 0.1245], ["Pt", "4i", 0, 0.5, 0.377]]}}, "notes_on_the_results": {"notes": ["The relaxed crystal is itself among the listed phases, one from Alexandria.", "No lower state came from starting with parallel or opposed spins."]}, "run_times": {"relaxation_and_ground_state": ["The learned potential PET-MAD, first guess at the structure, which DFT may not use (16 atoms): 16 s on 4 vCPUs (AMD EPYC).", "Our DFT code, r²SCAN single point, 2 runs (16 atoms): 13 s (32 k-points, spin-polarised) and 29 s (243 k-points, light settings) on 4 vCPUs (Intel Xeon).", "Our DFT code, r²SCAN single point, 10 runs (16 atoms): from 8 s to 17 s (both of those: 243 k-points, spin-polarised, light settings) on 16 vCPUs, summing to 1.8 min.", "Our DFT code, r²SCAN relaxation (16 atoms, 196 k-points, 6 steps): 9 s on 16 vCPUs (AMD EPYC).", "Our DFT code, r²SCAN single point with band energies (16 atoms, 196 k-points, bands at 111 k-points): 12 s on 16 vCPUs (AMD EPYC).", "Our DFT code, r²SCAN single point with density of states (16 atoms, 98 k-points, 784-point k-mesh for the density of states): 13 s on 16 vCPUs (AMD EPYC).", "Our DFT code, r²SCAN+SOC single point with density of states (16 atoms, 98 k-points, 784-point k-mesh for the density of states): 42 s on 16 vCPUs (AMD EPYC).", "Together these used 52 vCPU-minutes."]}}